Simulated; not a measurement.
{"step": "(CH3)3CNH2* → CH3C(CH2)(CH3)NH2* + H*", "covered_by": "Cl*, 9 in the cell, or 8.0 a nm²", "face": "Mo(110)", "about": "Part of a network of reactions for the thermal atomic layer deposition of Mo on itself. The slab was cut from the crystal at rev-vdW-DF2's lattice (a = 3.149 Å), and is 6.7 Å thick, with its lowest 50% of atoms held. In rev-vdW-DF2's tests of this slab with Cl, CO and an adatom, a finer k-mesh than the energies' moved an energy of adsorption by up to 0.03 eV (1.5%), a wider cell (where the site was the same) by 0.02 eV (0.8%), and more held layers by 0.02 eV (0.9%), where the percentages are of those energies' mean size. ", "method": "Plane-wave PAW DFT in our DFT code. rev-vdW-DF2 made the structures and vibrations, from starts that learned potentials proposed, and r²SCAN+rVV10, optB88-vdW and RPBE are single points on those structures. optB88-vdW is close kin to rev-vdW-DF2, so their agreement shows little. RPBE has no dispersion, so it binds large fragments too weakly, to the slab and to each other. A star marks what is adsorbed. Energies are electronic, with no zero-point energy unless they say so. PET-MAD ran with D3 dispersion. The slab is Mo64, with its lowest 32 atoms held, in a cell of 1.12 nm² by 25 Å, with a dipole correction. Its k-mesh is 2×2 shifted for structures and 3×3 for energies, which are extrapolated from a Gaussian smearing of 0.2 eV. Each energy had a search for lower electronic states. rev-vdW-DF2's also tested for a magnet, and the other methods have spin only where it found one. In a bond or a structure the slab's atoms are marked (s) and the layer's (l), and z is from the slab's highest atom under the layer alone. Atoms count as bonded within 1.22 times the sum of their covalent radii plus 0.1 Å, and hollows of different stacking aren't told apart. Wavenumbers are with the slab held still, so by the reduced mass the stretch of a bond to one of its atoms is too low, by up to about half where that atom is much the lighter. The layer is held still too, so the stretch of a heavy atom's bond to one of its light atoms can be several times too low. The layer's copies are spectators, and whatever the equation names is added to them. Every structure has that same count, which stay whole on the slab but are arranged anew, and its energy is taken against the layer alone, as its own search arranged it, which needn't be the lowest way. What is added can squeeze the spectators into the rest of a small cell, which can cost more than on a wide face at this coverage. Only a metal atom that is added, bare or in a complex, may bond to spectators, and not if one of its ligands is their like. Any other bond to one counts as another species, and so as another step. Whether such a layer would form, or last at a process's temperature, isn't tested here. Each reactant and product is at its lowest found, in a cell of its own with the whole layer.", "the_layer_alone_in_rev-vdW-DF2": {"copies_by_their_bonds": {"Cl to 3 Mo": 8, "Cl to 4 Mo": 1}}, "search": "The learned potential PET-MAD began 18 scans and 40 guesses with the bonds half made, tried tops in 112 further arrangements of the spectators, and refined the lowest. DFT tried 3 of its lowest paths, and a lower one may exist. Moves between sites, of the spectators too, are taken to be faster than the step.", "known_errors": ["Against 15 barriers of small molecules on Ru, Rh, Ir and NiAl, derived from measurements (three are those of functionals that match molecular beams, one of them RPBE), the mean absolute error was 0.41 eV (46% of the mean size) in rev-vdW-DF2, 0.50 (55%) in r²SCAN+rVV10, 0.35 (39%) in optB88-vdW and 0.16 (18%) in RPBE. On average rev-vdW-DF2 put the 7 from the gas 0.56 eV (77%) too low, the 5 splittings on the surface 0.29 eV (31%) too low and the 3 recombinations 0.28 eV (22%) too high. In rev-vdW-DF2, 29 differences between them of over 0.2 eV (0.87 on average) were 58% off, and 86% had the right sign. So rev-vdW-DF2 missed our pass mark (0.2 eV and 25%, with differences under 50% off and 85% right in sign). RPBE met it. Trends between faces are barely tested. No measured case had a halogen, a precursor or a large ligand, or was on Mo or a silicide.", "That check is of clean faces. Among spectators only two values were checked, water's binding among O on Ru and CO's barrier to burning among O on Rh (with 0.44 of a layer, against the measured 0.5), and the mean absolute error was 0.18 eV (20% of the mean size) in rev-vdW-DF2, 0.33 (37%) in r²SCAN+rVV10, 0.18 (21%) in optB88-vdW and 0.27 (30%) in RPBE. These are too few for a pass.", "A lower arrangement may exist. A fragment that is no step's reactant has seldom had such a start.", "Of 161 random states and tops on covered faces, a search twice as long from another seed found one lower by over 0.1 eV for 29 (18%), by 1.12 eV at most, and only a higher one for 25. It found one for 1 of the 2 that had none.", "In 14 random cases with no spin in the narrower cells, VASP's r²SCAN+rVV10 gave the saddles' heights over their two ends within 0.008 eV of this program's on average (1.0% of their mean size), and 0.04 eV at worst."], "outcome": "The top is a saddle that was converged on DFT's forces, with a negative curvature along its mode. DFT relaxations from its two sides gave the structures before and after it. Those could stop at 0.05 eV/Å, so either may be a shelf and no true minimum.", "top_above_the_reactants_eV": {"covered": {"rev-vdW-DF2": 1.34, "r²SCAN+rVV10": 1.29, "optB88-vdW": 1.5, "RPBE": 1.94, "range": "0.65 eV, 43% of their mean size (0.21 eV without RPBE)"}, "clean": {"rev-vdW-DF2": 0.64, "r²SCAN+rVV10": 0.66, "optB88-vdW": 0.72, "RPBE": 0.87}}, "top_above_the_free_molecule_eV": {"covered": {"rev-vdW-DF2": 0.97, "r²SCAN+rVV10": 0.91, "optB88-vdW": 1.01, "RPBE": 2.96, "range": "2.05 eV, 140% of their mean size (0.10 eV without RPBE)", "signs": "agree"}, "clean": {"rev-vdW-DF2": -0.7, "r²SCAN+rVV10": -0.83, "optB88-vdW": -0.68, "RPBE": 0.5}}, "rise_of_the_top_from_the_clean_face_eV": {"rev-vdW-DF2": 1.68, "r²SCAN+rVV10": 1.75, "optB88-vdW": 1.7, "RPBE": 2.46, "range": "0.78 eV, 41% of their mean size (0.07 eV without RPBE)", "signs": "agree"}, "rates": {"about": "By transition-state theory, at kT/h over the highest in free energy of the top and the two sides, with no tunnelling, diffusion or count of equivalent paths. Where two fragments meet, a constant is per site, and is to be multiplied by both coverages. The adsorbate's atoms vibrate harmonically on a rigid slab, with imaginary modes and those under 50 cm⁻¹ raised to that, which understates the entropy of what is loosely bound. They leave out the layer's own vibrations and the entropy of its arrangements. The products apart have no energy here, so no rise to them is counted.", "°C": [200, 300, 400], "forward": {"rev-vdW-DF2_zero_point_change_to_the_top_eV": -0.14, "rev-vdW-DF2_prefactor_over_the_top_at_300_°C_per_s": "4.3e+11", "log10_rate_constant_per_s": {"rev-vdW-DF2": [-1.2, 1.1, 2.6], "r²SCAN+rVV10": [-0.6, 1.5, 3.1], "optB88-vdW": [-2.9, -0.3, 1.5], "RPBE": [-7.5, -4.2, -1.8], "range": [6.9, 5.7, 4.9], "range_without_RPBE": [2.3, 1.8, 1.6]}}, "from_the_gas": {"about": "Of an ideal gas that is trapped at every collision, and then either leaves or takes this step, on 15 sites a nm². It assumes a free way to where the path begins, which may be a ready hole in the layer, so the real chance may be orders of magnitude lower.", "collisions_per_site_and_s_at_10_Pa": [9400.0, 8600.0, 7900.0], "log10_chance_per_collision_if_the_way_in_is_free": {"rev-vdW-DF2": [-15.8, -14.0, -12.7], "r²SCAN+rVV10": [-15.1, -13.4, -12.2], "optB88-vdW": [-16.2, -14.3, -12.9], "RPBE": [-36.9, -31.4, -27.5], "range": [21.8, 18.0, 15.3], "range_without_RPBE": [1.1, 0.9, 0.7]}}}, "in_rev-vdW-DF2": {"apart": {"(CH3)3CNH2*": "N to 1 Mo", "H*": "H to 3 Mo"}, "along_the_path": {"before": {"eV_against_the_top_on_the_structures_mesh": -0.81, "parting_C6–H8_Å": 1.11, "bonded": "N to 1 Mo"}, "top": {"eV_against_the_top_on_the_structures_mesh": 0.0, "parting_C6–H8_Å": 1.61, "bonded": "C to 1 Mo; H to 2 Mo; N to 1 Mo"}, "after": {"eV_against_the_top_on_the_structures_mesh": -0.33, "parting_C6–H8_Å": 2.31, "bonded": "C to 1 Mo; H to 3 Mo; N to 1 Mo"}}, "at_the_top": {"bonds_to_the_slab_Å": {"C6–Mo(s)": [2.41], "H8–Mo(s)": [1.82, 2.11], "N14–Mo(s)": [2.35]}, "own_bonds_Å": {"C1–C5": 1.54, "C5–C6": 1.53, "C5–C10": 1.52, "C5–N14": 1.5}, "bader_charge_e": -0.3, "bader_charges_e": {"C1": 0.01, "C5": 0.32, "C6": -0.23, "C10": 0.01, "N14": -1.02}, "work_function_eV": {"the_layer_alone": 4.59, "with_it": 4.12}, "wavenumbers_cm-1": "941i 108 120 156 181 206 226 252 315 359 372 418 470 525 568 643 692 768 891 908 933 975 1015 1031 1084 1108 1161 1230 1304 1350 1367 1386 1428 1431 1447 1455 1544 1665 2933 2942 2996 3003 3011 3023 3056 3058 3310 3362", "to_the_nearest_spectators_Å": ["H16–Cl(l) 2.37", "H7–Cl(l) 2.45", "H15–Cl(l) 2.47"], "structure_Å": "C1 0.00 0.00 4.23; H2 -0.81 -0.41 4.85; H3 0.92 0.01 4.83; H4 -0.27 1.03 3.97; C5 0.19 -0.87 2.97; C6 -1.09 -0.88 2.13; H7 -1.57 0.10 2.18; H8 -0.31 -1.67 0.97; H9 -1.80 -1.63 2.49; C10 0.60 -2.27 3.41; H11 0.79 -2.92 2.55; H12 -0.20 -2.73 4.02; H13 1.52 -2.24 4.02; N14 1.29 -0.30 2.13; H15 1.21 0.73 2.17; H16 2.20 -0.50 2.55; Mo(s) -1.24 -0.72 -0.27; Mo(s) -0.33 -3.31 -0.36; Mo(s) 1.44 -0.67 -0.18; Cl(l) 4.17 0.62 1.87; Cl(l) -3.68 1.22 1.65; Cl(l) -0.48 2.45 1.64"}}, "notes": ["In RPBE the reactant lies above the free molecule at this structure, so barriers and rates from that state mean little there."], "run_times": ["a search for a fragment's layers with the learned potential PET-MAD (80 atoms): 1,005 s on 16 vCPUs (AMD EPYC).", "anneals by molecular dynamics, and relaxations with a learned potential, and not DFT (73 atoms): 76 s on one shared H100.", "relaxations with a learned potential, and not DFT (73 atoms): 2 s on one shared H100.", "rev-vdW-DF2 relaxation of a slab in our DFT code, 5 runs (73 atoms): 45 to 282 s each on 16 vCPUs (AMD EPYC, Intel Xeon).", "rev-vdW-DF2 single point on a slab in our DFT code, with a search for lower electronic states, 4 runs (73 to 89 atoms): 20 to 855 s each on 16 vCPUs (AMD EPYC, Intel Xeon).", "a search for a fragment's poses with the learned potential PET-MAD (80 atoms): 191 s on 16 vCPUs (AMD EPYC).", "a search for a step's saddles with the learned potential PET-MAD, 2 runs (80 to 89 atoms): 791 to 1,301 s each on 16 vCPUs (AMD EPYC, Intel Xeon).", "a search for a fragment's poses among spectators with the learned potential PET-MAD (89 atoms): 360 s on 16 vCPUs (Intel Xeon).", "rev-vdW-DF2 search for a saddle and its ends in our DFT code, with the learned potential PET-MAD choosing the steps (89 atoms): 3,235 s on 16 vCPUs (Intel Xeon).", "r²SCAN+rVV10 single point on a slab in our DFT code, with a search for lower electronic states, 2 runs (73 to 89 atoms): 122 to 407 s each on 16 vCPUs (AMD EPYC, Intel Xeon).", "optB88-vdW single point on a slab in our DFT code, with a search for lower electronic states, 2 runs (73 to 89 atoms): 48 to 135 s each on 16 vCPUs (AMD EPYC, Intel Xeon).", "RPBE single point on a slab in our DFT code, with a search for lower electronic states, 2 runs (73 to 89 atoms): 36 to 171 s each on 16 vCPUs (AMD EPYC, Intel Xeon).", "rev-vdW-DF2 force constants of an adsorbate by finite differences in our DFT code, 3 runs (89 atoms): 458 to 1,160 s each on 16 vCPUs (AMD EPYC, Intel Xeon)."]}